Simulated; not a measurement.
{"formula": "HgIn2SnBr4", "space_group": "C2/m", "property": "relaxed structure and formation energy", "method": {"name": "r²SCAN+rVV10", "program": "our DFT code"}, "notes": ["A learned potential took the relaxation's first steps, and DFT finished it. No distortion of lower symmetry was looked for, except any that an order of spins or orbitals brings, so the crystal may be unstable against one.", "The values with spin–orbit coupling rest on a further run, with no atom moved. All the others leave it out. In our tests on six compounds, our DFT code and VASP differed by 0.01 eV per atom on average in the coupling's effect on the formation energy.", "The hull is built from a list of measured and predicted phases of these elements, in the same method. Most of those were relaxed by a learned potential and then loosely by DFT, which in a few left the potential's cell as it was.", "A label such as Br1 counts that element's sites, in the structure's order.", "Our list of phases has no other structure of this formula, so none was compared."], "caution": "Some of these results are doubtful; see the notes after them.", "structure": {"cell": {"a": 12.961, "b": 4.463, "c": 9.356, "beta": 112.76}, "sites": [["Hg", "2a", 0, 0, 0], ["In", "4i", 0.3219, 0, 0.81], ["Sn", "2d", 0, 0.5, 0.5], ["Br", "4i", 0.1268, 0, 0.4329], ["Br", "4i", 0.3409, 0, 0.174]], "relaxed_in": "r²SCAN+rVV10", "before_relaxation": {"source": "a calculated one from the Alexandria database", "space_group": "C2/m", "cell": {"a": 14.003, "b": 4.47, "c": 9.581, "beta": 113.6}, "sites": [["Hg", "2a", 0, 0, 0], ["In", "4i", 0.3069, 0, 0.8004], ["Sn", "2d", 0, 0.5, 0.5], ["Br", "4i", 0.1232, 0, 0.4373], ["Br", "4i", 0.3433, 0, 0.1775]]}}, "values": {"formation_energy_eV_per_atom": -0.66, "energy_above_hull_meV_per_atom": 31, "cohesive_energy_eV_per_atom": 2.59, "band_gap_eV": 1.07, "gap_is_direct": false, "least_direct_gap_eV": 1.4, "density_g_per_cm3": 5.78, "volume_Å3_per_atom": 31.19, "magnetic_order": "none", "formation_energy_with_spin_orbit_eV_per_atom": -0.643, "band_gap_with_spin_orbit_eV": 1.0, "least_direct_gap_with_spin_orbit_eV": 1.35, "dimensions_of_bonding": 3, "is_polar": false, "nearest_neighbours_Å": {"Sn–Br": 2.95, "In–Br": 3.11, "Hg–In": 3.21}, "neighbours": {"Hg": "4 In at 3.21 Å [square]", "In": "6 Br at 3.11 to 3.46 Å and 2 Hg at 3.21 Å", "Sn": "6 Br (2 at 2.95 and 4 at 2.98 Å) [SnBr₆ octahedron, angles 83 to 97°]", "Br1": "2 Sn at 2.98 Å (97° apart) and 3 In (2 at 3.43 and 1 at 3.46 Å)", "Br2": "1 Sn at 2.95 Å and 3 In (2 at 3.11 and 1 at 3.32 Å)"}, "lowest_mixture_of_other_formulas": [{"formula": "InBr3", "space_group": "C2/m", "share_of_atoms": 0.417, "formation_energy_eV_per_atom": -1.007, "structure_is_from": "the Materials Project"}, {"formula": "In7Br9", "space_group": "Pa-3", "share_of_atoms": 0.333, "formation_energy_eV_per_atom": -0.812, "structure_is_from": "the Materials Project"}, {"formula": "Hg", "share_of_atoms": 0.125}, {"formula": "Sn", "share_of_atoms": 0.125}], "energy_above_that_mixture_meV_per_atom": 31}, "notes_on_the_results": {"notes": ["Through its 6 Br, In shares edges with 6 In and 3 Sn, and corners with 3 Sn. Through its 6 Br, Sn shares edges with 6 In and 2 Sn, and corners with 6 In. That count leaves out Hg.", "The formation energy is relative to solid Hg, fcc In, grey Sn and solid Br₂.", "No moments survive from a start with parallel spins.", "The band gap is indirect, from Γ to the zone-boundary point k = (0.5, 0.5, −0.5). The least direct gap lies at the zone-boundary point k = (1, 0, 0). Here k is in the reciprocal axes of the conventional cell.", "At its size, the gap in r²SCAN+rVV10 is typically 20 to 40% too narrow, by our tests, and can be under half the real one."], "on_the_method": {"known_error": "On compounds with a large volume per atom in our tests, it missed measured formation enthalpies by 0.06 eV per atom and volumes by 1.7% on average. Its competing phases and elements may have used any of our builds. Put on one zero, their energies agreed within 0.13 meV per atom in nine of ten, but about one magnetic run in fifty ended in another state."}}, "run_times": {"relaxation_and_ground_state": ["The learned potential PET-MAD, first guess at the structure, which DFT may not use (8 atoms): 16 s on 4 vCPUs (Intel Xeon).", "Our DFT code, r²SCAN+rVV10 single point, 2 runs (8 atoms): 9 s (30 k-points) and 16 s (36 k-points, spin-polarised) on 4 vCPUs (Intel Xeon).", "Our DFT code, r²SCAN+rVV10 relaxation, 2 runs (8 atoms, 36 k-points): 15 s (2 steps) and 33 s (9 steps) on 4 vCPUs (Intel Xeon).", "Our DFT code, r²SCAN+rVV10 relaxation (8 atoms, 180 k-points, 5 steps): 9 s on 16 vCPUs (AMD EPYC).", "Our DFT code, r²SCAN+rVV10 single point with band energies (8 atoms, 36 k-points, bands at 90 k-points): 4 s on 16 vCPUs (AMD EPYC).", "Our DFT code, r²SCAN+rVV10 single point with band energies (8 atoms, 36 k-points, bands at 38 k-points): 16 s on 4 vCPUs (Intel Xeon).", "Our DFT code, r²SCAN+rVV10+SOC single point with band energies (8 atoms, 30 k-points, bands at 8 k-points): 5 s on 16 vCPUs (AMD EPYC).", "Together these used 12 vCPU-minutes."]}}